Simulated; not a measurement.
{"formula": "CaPt2In7", "space_group": "I4/mmm", "property": "orbital make-up of the electronic states", "method": {"name": "r²SCAN, with Löwdin's projections of the states", "program": "our DFT code", "known_error": "In our tests on 61 crystals, our DFT code and VASP agreed within 0.05 eV on a centre and 1 point on a share nine times in ten, but another choice of orbitals often changes a share by 10 to 60% of itself, and typically moves a centre by 0.1 eV, or by 0.3 for an early metal's d and 0.7 for a metal's p."}, "notes": ["Our DFT code projects the states on free atoms' orbitals, made orthogonal by Löwdin's method, and our own script averages over energy, so counts and shares are approximate.", "A shell's centre is the mean energy of the middle 80% of its filled states, over all its element's atoms, and its marks are the means around their 10% and 90% points. Its count includes its share of the bonds, so a formally empty shell has one too.", "Energies are from the Fermi level, and states are counted down to −12 eV, or −17 for In 5s and In 5p. A shell may have gaps between its marks, so its centre is a mean and needn't be a level. Weight in a distant band can pull a mark far out, and the centre too.", "Densities of states are of both spins, and are converged to about 5%, except beside narrow peaks and in dips. Those at the Fermi level are averaged over about 0.1 eV, so beside a steep edge they take in its tail.", "The rest of the states lies in shells that aren't named, such as most elements' outer s, or in no orbital, as between the atoms. Most metals' empty p shells aren't projected on, so their neighbours' counts and shares take in part of that weight.", "The empty d shell of Ca is projected on for the shares, and not for the counts.", "The d shell of Ca is wide enough to take in part of the neighbours' states, so its weight at the Fermi level can be too high.", "These states are calculated without spin–orbit coupling, which would split In 5p and Pt 5d."], "values": {"filled_shells": {"Pt 5d": {"electrons_per_atom": 9.1, "centre_eV": -3.39, "lower_mark_eV": -5.0, "upper_mark_eV": -2.0}, "In 5s": {"electrons_per_atom": 1.2, "centre_eV": -5.31, "lower_mark_eV": -8.3, "upper_mark_eV": -1.4}, "In 5p": {"electrons_per_atom": 2.0, "centre_eV": -3.11, "lower_mark_eV": -7.2, "upper_mark_eV": -0.4}}, "states_at_the_fermi_level_per_eV_per_atom": 0.46, "mean_states_per_eV_per_atom_in_ranges_from_the_fermi_level": {"−1.5 to 0 eV": 0.47, "−0.3 to 0 eV": 0.48, "0 to 0.3 eV": 0.4, "0 to 1.5 eV": 0.35}, "shares_at_the_fermi_level_percent": {"In 5p": 62, "Ca 3d": 12, "In 5s": 11, "Pt 5d": 10, "the rest": 5}, "states_at_the_fermi_level_per_eV_per_atom_of_its_element": {"Ca 3d": 0.55, "Pt 5d": 0.23, "In 5s": 0.073, "In 5p": 0.41}}, "structure": {"cell": {"a": 4.54, "c": 23.004}, "sites": [["Ca", "2a", 0, 0, 0], ["Pt", "4e", 0, 0, 0.3184], ["In", "2b", 0, 0, 0.5], ["In", "4d", 0, 0.5, 0.25], ["In", "8g", 0, 0.5, 0.11]], "relaxed_in": "r²SCAN", "starting_structure": "a calculated one from the Alexandria database"}, "ground_state": {"method": "r²SCAN", "program": "our DFT code", "energy_above_hull_meV_per_atom": 67, "magnetic_order": "none"}, "notes_on_the_results": {"notes": ["Within 1.5 eV of the Fermi level the density of states, per eV and atom and averaged over about 0.1 eV, is highest (0.50) at −0.65 eV. Within 1.5 eV of the Fermi level it is lowest (0.26) at +1.45 eV."]}, "run_times": {"this_property": ["Our DFT code, r²SCAN single point with density of states, 2 runs (10 atoms, 8×8×8 k-mesh, 15×15×15 k-mesh for the density of states): 44 to 54 s each on 16 vCPUs (Intel Xeon).", "Of these, the runs added for the analysis of the shells (methods run: r²SCAN) used 14 vCPU-minutes.", "Of these, the runs added for the analysis of the Fermi level (methods run: r²SCAN) used 12 vCPU-minutes.", "A calculation may also rest on runs that weren't added for it."]}}